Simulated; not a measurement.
{"formula": "Ba3CuTa2O9", "space_group": "C2/m", "property": "electric field gradients and quadrupole couplings", "method": {"name": "r²SCAN+U (U = 3 eV on Cu)", "program": "dft", "known_error": "In our tests on 74 crystals, none a known magnet or with a U, 83 quadrupole couplings lay typically 10% from the measured ones, but small ones can be far off, and in four salts with nearly degenerate d orbitals Fe's Mössbauer splittings were mostly 1.6 to 3 times too large."}, "notes": ["The gradients are for atoms at rest. Vzz is the tensor's principal value of largest size. A coupling is the size of eQVzz/h, for the isotope's tabulated quadrupole moment Q (Stone, IAEA, INDC(NDS)-0833, 2021). A site's number counts its element's sites in the structure's order.", "Spin–orbit coupling is left out, which can move the gradients at and beside Ta. In our tests it moved some heavy elements' by next to nothing, and Bi's in Bi₂Se₃ by over half.", "The gradients are those of the magnetic state, whose order, uneven filling of the orbitals or slight distortion can give a site a gradient or an asymmetry that the structure's symmetry forbids. Where it makes a site's atoms differ, the largest is given. An NQR line leaves out the hyperfine field of that order, which would split it.", "The remaining notes are on the crystal's structure and ground state.", "In our tests on ten oxides and oxychlorides of divalent Cu, the gap in r²SCAN with a U missed measured ones by 0.4 eV on average, and was from 1.0 too narrow to 0.4 too wide.", "r²SCAN+U can choose the wrong magnetic order, or give one to a crystal that really has none.", "With a U, an order of the d orbitals can distort a crystal far more than it really does."], "caution": "Some of these results are doubtful; see the notes after them.", "structure": {"cell": {"a": 10.224, "b": 5.67, "c": 7.13, "beta": 93.6}, "sites": [["Ba", "2a", 0, 0, 0], ["Ba", "4i", 0.3307, 0, 0.6613], ["Cu", "2c", 0, 0, 0.5], ["Ta", "4i", 0.3385, 0, 0.1754], ["O", "2b", 0, 0.5, 0], ["O", "4e", 0.25, 0.25, 0], ["O", "4i", 0.1886, 0, 0.3189], ["O", "8j", 0.0766, 0.2514, 0.6749]], "relaxed_in": "r²SCAN+U (U = 3 eV on Cu)", "starting_structure": "a calculated one from the Open Quantum Materials Database"}, "values": {"sites": {"Ba1": {"Vzz_1e21_V_per_m2": 2.68, "asymmetry": 0.54, "isotope": "137Ba", "quadrupole_coupling_size_MHz": 15.3, "highest_NQR_line_MHz": 8.02}, "Ba2": {"Vzz_1e21_V_per_m2": -1.68, "asymmetry": 0.77, "isotope": "137Ba", "quadrupole_coupling_size_MHz": 9.58, "highest_NQR_line_MHz": 5.24}, "Cu": {"Vzz_1e21_V_per_m2": -21.2, "asymmetry": 0.01, "Vzz_axis": "at 90° to its shortest bond (to O)", "isotope": "63Cu", "quadrupole_coupling_size_MHz": 113, "highest_NQR_line_MHz": 56.5}, "Ta": {"Vzz_1e21_V_per_m2": 3.06, "asymmetry": 0.58, "isotope": "181Ta", "quadrupole_coupling_size_MHz": 235, "highest_NQR_line_MHz": 48.5}, "O1": {"Vzz_1e21_V_per_m2": 2.5, "asymmetry": 0.05, "isotope": "17O", "quadrupole_coupling_size_MHz": 1.55, "highest_NQR_line_MHz": 0.464}, "O2": {"Vzz_1e21_V_per_m2": 2.6, "asymmetry": 0.2, "isotope": "17O", "quadrupole_coupling_size_MHz": 1.61, "highest_NQR_line_MHz": 0.478}, "O3": {"Vzz_1e21_V_per_m2": -0.31, "asymmetry": 0.92, "isotope": "17O", "quadrupole_coupling_size_MHz": 0.193, "highest_NQR_line_MHz": 0.052}, "O4": {"Vzz_1e21_V_per_m2": 3.76, "asymmetry": 0.21, "isotope": "17O", "quadrupole_coupling_size_MHz": 2.33, "highest_NQR_line_MHz": 0.692}}}, "ground_state": {"method": "r²SCAN+U", "program": "dft", "energy_above_hull_meV_per_atom": 0, "magnetic_order": "antiferromagnetic"}, "notes_on_the_results": {"notes": ["By Löwdin's projections, Cu's d orbitals hold 9.23 electrons, and dxy + dx²−y² − (dxz + dyz)/2 − dz² is −0.70, with z along the axis of Vzz. These counts move charge from anions to cations, so they compare only between sites with like neighbours, and to about 0.03 electron. A positive imbalance makes Vzz more positive, but uneven p orbitals, which aren't counted, often outweigh it.", "Where the asymmetry is near 1, Vzz's sign and axis say little.", "The remaining notes are on the crystal's structure and ground state.", "The crystal's relaxation began in space group P-3m1 with 15 atoms in the primitive cell, and didn't keep that symmetry.", "The electrons with a U may settle in several states, and this is the lowest that a search found in this cell."]}, "run_times": {"this_property": ["r²SCAN+U single point with electric field gradients (30 atoms, 120 k-points, spin-polarised): 47 s on 16 vCPUs (AMD EPYC).", "r²SCAN+U single point (30 atoms, 120 k-points, spin-polarised): 85 s on 16 vCPUs (AMD EPYC).", "Together these used 35 vCPU-minutes."]}}